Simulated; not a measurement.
{"formula": "LiLa2Te4", "space_group": "P2_1/m", "property": "plasma frequency and Fermi velocity", "method": {"name": "r²SCAN+rVV10", "program": "The DFT code and BoltzTraP2 26.3.1", "known_error": "In our tests on 28 metals, its plasma frequencies missed the measured ones by 13% in the median and were mostly too high, most of all in the magnets Fe and FeSn, at 1.7 and 2.6 times the measured."}, "notes": ["BoltzTraP2 interpolated the bands from 352 irreducible k-points. The sums over the Fermi surface are at 300 K, without spin–orbit coupling. The plasma frequency is Drude's, unscreened. All electrons are taken to have one mean free path λ, which isn't calculated. Correlations that make electrons heavier are left out."], "caution": "Some of these results are doubtful; see the notes after them.", "structure": {"cell": {"a": 7.718, "b": 6.406, "c": 9.11, "beta": 107.19}, "sites": [["Li", "2e", 0.2309, 0.25, 0.1825], ["La", "2e", 0.7584, 0.25, 0.0657], ["La", "2e", 0.7626, 0.25, 0.5643], ["Te", "2e", 0.0681, 0.25, 0.8878], ["Te", "2e", 0.0708, 0.25, 0.397], ["Te", "4f", 0.485, 0.0067, 0.746]], "relaxed_in": "r²SCAN+rVV10", "starting_structure": "a calculated one from the Alexandria database"}, "values": {"plasma_frequency_eV": 3.25, "rms_fermi_velocity_1e5_m_per_s": 11.4, "resistivity_times_mean_free_path_1e-16_ohm_m2": 57.4, "lowest_plasma_frequency_eV": 0.63, "highest_plasma_frequency_eV": 5.56, "resistivity_times_mean_free_path_along_best_axis_1e-16_ohm_m2": 20.9, "resistivity_times_mean_free_path_along_worst_axis_1e-16_ohm_m2": 512}, "ground_state": {"method": "r²SCAN+rVV10", "program": "dft", "energy_above_hull_meV_per_atom": 59, "magnetic_order": "none"}, "notes_on_the_results": {"notes": ["The plasma frequency is 5.56 eV along b, 0.72 along c and 0.63 normal to the bc plane, with a root mean square of 3.25.", "The resistivity times λ is 20.9 × 10⁻¹⁶ Ω m² along b, 416 along c and 512 normal to the bc plane, with a harmonic mean of 57.4.", "Its free electrons move almost only along one direction. Such a metal often opens a gap by a Peierls distortion, which needs a larger cell or less symmetry than the relaxation allows."]}, "run_times": {"this_property": ["r²SCAN+rVV10 single point with band energies, 5 runs (14 atoms, 120 k-points): from 19 s (bands at 56 k-points) to 81 s (bands at 151 k-points) on 16 vCPUs, summing to 3.9 min.", "BoltzTraP2, band interpolation and Boltzmann transport, 3 runs (14 atoms, 3 bands): from 2 s (352 irreducible k-points) to 3 s (151 irreducible k-points) on 4 vCPUs (AMD EPYC), summing to 8 s.", "Together these used 62 vCPU-minutes."]}}